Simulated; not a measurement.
{"fragment": "O3", "formula": "O3", "covered_by": "(MeCp)*, 3 in the cell, or 1.9 a nm²", "abbreviations": {"MeCp": "methylcyclopentadienyl, C6H7"}, "face": "Rh(111)", "about": "Part of a network of reactions for the thermal atomic layer deposition of Rh on itself. The slab was cut from the crystal at rev-vdW-DF2's lattice (a = 3.811 Å), and is 6.6 Å thick, with its lowest 50% of atoms held. In rev-vdW-DF2's tests of this slab with Cl, CO and an adatom, a finer k-mesh than the energies' moved an energy of adsorption by up to 0.01 eV (0.6%), a wider cell (where the site was the same) by 0.04 eV (2.1%), and more held layers by 0.06 eV (3.0%), where the percentages are of those energies' mean size. The clean slab has no moment in rev-vdW-DF2, but r²SCAN+rVV10 has a magnetic state that is 3 meV an atom lower, which isn't used.", "method": "Plane-wave PAW DFT in our DFT code. rev-vdW-DF2 made the structures and vibrations, from starts that learned potentials proposed, and r²SCAN+rVV10, optB88-vdW and RPBE are single points on those structures. optB88-vdW is close kin to rev-vdW-DF2, so their agreement shows little. RPBE has no dispersion, so it binds large fragments too weakly, to the slab and to each other. A star marks what is adsorbed. Energies are electronic, with no zero-point energy unless they say so. PET-MAD ran with D3 dispersion. The slab is Rh100, with its lowest 50 atoms held, in a cell of 1.57 nm² by 25 Å, with a dipole correction. Its k-mesh is 2×2 shifted for structures and 3×3 for energies, which are extrapolated from a Gaussian smearing of 0.2 eV. Each energy had a search for lower electronic states. rev-vdW-DF2's also tested for a magnet, and the other methods have spin only where it found one. In a bond or a structure the slab's atoms are marked (s) and the layer's (l), and z is from the slab's highest atom under the layer alone. Atoms count as bonded within 1.22 times the sum of their covalent radii plus 0.1 Å, and hollows of different stacking aren't told apart. Wavenumbers are with the slab held still, so by the reduced mass the stretch of a bond to one of its atoms is too low, by up to about half where that atom is much the lighter. The layer is held still too, so the stretch of a heavy atom's bond to one of its light atoms can be several times too low. The layer's copies are spectators, and whatever the equation names is added to them. Every structure has that same count, which stay whole on the slab but are arranged anew, and its energy is taken against the layer alone, as its own search arranged it, which needn't be the lowest way. What is added can squeeze the spectators into the rest of a small cell, which can cost more than on a wide face at this coverage. Only a metal atom that is added, bare or in a complex, may bond to spectators, and not if one of its ligands is their like. Any other bond to one counts as another species, and so as another step. Whether such a layer would form, or last at a process's temperature, isn't tested here.", "the_layer_alone_in_rev-vdW-DF2": {"copies_by_their_bonds": {"C to 1 Rh (×5)": 3}}, "known_errors": ["Against 9 binding energies of H, O and small molecules on Ru, Rh and Ir, derived from measurements, the mean absolute error was 0.33 eV (29% of the mean size) in rev-vdW-DF2, 0.49 (43%) in r²SCAN+rVV10, 0.33 (29%) in optB88-vdW and 0.29 (25%) in RPBE. In rev-vdW-DF2, all of them were too strong. RPBE's error is mostly that of NH₃ and two alkanes, which it binds too weakly or not at all. In rev-vdW-DF2, 7 differences between them of over 0.2 eV (0.61 on average) were 25% off, and 100% had the right sign. So rev-vdW-DF2 missed our pass mark (0.2 eV and 25%, with differences under 50% off and 85% right in sign). Trends between faces are barely tested. No measured case had a halogen, a precursor or a large ligand, or was on Mo or a compound.", "That check is of clean faces. Among spectators only two values were checked, water's binding among O on Ru and CO's barrier to burning among O on Rh (with 0.44 of a layer, against the measured 0.5), and the mean absolute error was 0.18 eV (20% of the mean size) in rev-vdW-DF2, 0.33 (37%) in r²SCAN+rVV10, 0.18 (21%) in optB88-vdW and 0.27 (30%) in RPBE. These are too few for a pass.", "A lower arrangement may exist. A fragment that is no step's reactant has seldom had such a start.", "Of 161 random states and tops on covered faces, a search twice as long from another seed found one lower by over 0.1 eV for 29 (18%), by 1.12 eV at most, and only a higher one for 25. It found one for 1 of the 2 that had none.", "In 14 random cases with no spin in the narrower cells, VASP's r²SCAN+rVV10 gave the saddles' heights over their two ends within 0.008 eV of this program's on average (1.0% of their mean size), and 0.04 eV at worst."], "search": "The learned potential PET-MAD relaxed 56 starts, and then 32 changes to the lowest. The starts brought the free molecule down onto the layer or into a hole in it, or took its poses from the clean face, so a lower form may lie behind a barrier. Some were set aside, as it broke up (31 starts). Another learned potential relaxed the lowest again. DFT relaxed 4 of the proposed structures.", "reaction": "O3(g) → O3*", "its_energy_eV": {"covered": {"rev-vdW-DF2": -2.94, "r²SCAN+rVV10": -3.38, "optB88-vdW": -3.09, "RPBE": -1.88, "range": "1.50 eV, 53% of their mean size (0.44 eV without RPBE)", "signs": "agree"}}, "entrance": "PET-MAD pressed the molecule through the layer onto the slab and lifted it off in several ways, and DFT relaxed only the highest point of the lowest one or two, with the height of its centre held and springs that keep its bonds from stretching far, which can raise it. A point whose layer then moved by over 0.8 Å is passed over, so the easiest way in may be lower. It lay 5.4 Å from the slab, and at -0.69 eV against the free molecule in rev-vdW-DF2. So no clear barrier over the gas was seen, but the potential may hide one further in.", "in_rev-vdW-DF2": {"bonded": "O to 1 Rh (×2)", "bonds_to_the_slab_Å": {"O1–Rh(s)": [2.0], "O3–Rh(s)": [1.99]}, "own_bonds_Å": {"O1–O2": 1.43, "O2–O3": 1.45}, "bader_charge_e": -0.93, "bader_charges_e": {"O1": -0.42, "O2": -0.09, "O3": -0.43}, "work_function_eV": {"the_layer_alone": 3.85, "with_it": 4.11}, "wavenumbers_cm-1": "62 137 179 275 286 418 480 530 753", "to_the_nearest_spectators_Å": ["O2–H(l) 2.31", "O1–H(l) 2.39", "O3–H(l) 2.45"], "structure_Å": "O1 0.00 0.00 1.83; O2 -1.14 0.81 2.10; O3 -2.34 0.04 1.83; Rh(s) 0.21 -0.14 -0.15; Rh(s) -2.56 -0.12 -0.14; H(l) -2.12 2.77 2.83; H(l) 2.06 1.14 2.27; H(l) -2.34 -2.37 2.26"}, "notes": ["On the clean face it relaxed to O2* + O*.", "Some of the clean face's values are from a cell of another width."], "doubts": ["Some of these results are doubtful; see the notes after them."], "notes_on_the_results": {"doubts": ["In rev-vdW-DF2 3 of 4 starts of O3* didn't stay as they were. The lowest of those became O2* + O*, 2.35 eV below the given state, which may be short-lived.", "On PET-MAD 31 of 56 starts of O3* broke up, so it may split where it reaches the slab, as most of those starts put it in a ready hole in the layer. Its state is only the lowest that stayed whole."]}, "run_times": ["a search for a fragment's layers with the learned potential PET-MAD (191 atoms): 3,828 s on 16 vCPUs (AMD EPYC).", "anneals by molecular dynamics, and relaxations with a learned potential, and not DFT (139 atoms): 109 s on one shared H100.", "relaxations with a learned potential, and not DFT, 2 runs (139 to 142 atoms): 2 to 3 s each on one shared H100.", "rev-vdW-DF2 relaxation of a slab in our DFT code, 8 runs (139 to 142 atoms): 261 to 805 s each on 16 vCPUs (AMD EPYC, Intel Xeon).", "a run of our DFT code that needed more memory (139 atoms): 1,418 s on 16 vCPUs (AMD EPYC).", "rev-vdW-DF2 single point on a slab in our DFT code, with a search for lower electronic states (139 atoms): 635 s on 32 vCPUs (AMD EPYC).", "a search for a fragment's poses with the learned potential PET-MAD (103 atoms): 1,157 s on 16 vCPUs (AMD EPYC).", "a search for a fragment's poses among spectators with the learned potential PET-MAD (142 atoms): 1,095 s on 16 vCPUs (AMD EPYC).", "rev-vdW-DF2 single point on a slab in our DFT code, with a search for lower electronic states, 6 runs (139 to 142 atoms): 63 to 4,901 s each on 16 vCPUs (AMD EPYC, Intel Xeon).", "r²SCAN+rVV10 single point on a slab in our DFT code, with a search for lower electronic states, 4 runs (139 to 142 atoms): 629 to 1,207 s each on 16 vCPUs (AMD EPYC, Intel Xeon).", "optB88-vdW single point on a slab in our DFT code, with a search for lower electronic states, 3 runs (139 to 142 atoms): 149 to 456 s each on 16 vCPUs (AMD EPYC, Intel Xeon).", "RPBE single point on a slab in our DFT code, with a search for lower electronic states, 3 runs (139 to 142 atoms): 107 to 126 s each on 16 vCPUs (AMD EPYC, Intel Xeon).", "rev-vdW-DF2 force constants of an adsorbate by finite differences in our DFT code (142 atoms): 610 s on 16 vCPUs (AMD EPYC).", "rev-vdW-DF2 relaxation with a molecule's height held in our DFT code, with the learned potential PET-MAD choosing the steps, 2 runs (142 atoms): 225 to 267 s each on 16 vCPUs (AMD EPYC, Intel Xeon).", "optB88-vdW single point on a slab in our DFT code, with a search for lower electronic states (142 atoms): 676 s on 32 vCPUs (Intel Xeon).", "RPBE single point on a slab in our DFT code, with a search for lower electronic states (142 atoms): 383 s on 32 vCPUs (AMD EPYC)."]}